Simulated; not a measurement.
{"formula": "CsCrP2Se5S2", "space_group": "C2", "property": "magnetic ground state among collinear orders", "method": {"name": "r²SCAN+rVV10", "program": "dft", "known_error": "On insulators without a U in our tests, it told rightly whether a magnet has a net moment or is an antiferromagnet in 124 of 135, missed measured ordered moments by 0.4 μB on average, and gave an order to 9 of 22 that really have none. Its competing phases and elements may have used any of our builds. Put on one zero, their energies agreed within 0.13 meV per atom in nine of ten, but about one magnetic run in fifty ended in another state."}, "notes": ["The moments are spins alone, and a site's is that within a sphere whose radius is about 0.4 of its atom's shortest bond.", "Without a U, the gap in r²SCAN+rVV10 of a compound with moments on an open d shell can be several times too narrow."], "caution": "Some of these results are doubtful; see the notes after them.", "values": {"magnetic_order": "antiferromagnetic", "kind_of_order_is_decided_in_this_method": true, "net_moment_μB_per_formula_unit": 0.0, "site_moments_μB": {"Cr": [2.78, -2.78]}, "list_of_orders": [{"order": "the ground state's order (spins opposed in all of the Cr–Cr pairs at 6.64 Å and none at 6.95 Å)", "energy_meV_per_magnetic_atom": -6.3}, {"order": "spins opposed in all of the Cr–Cr pairs at 6.64 Å and all at 6.95 Å", "energy_meV_per_magnetic_atom": -6.3}, {"order": "spins opposed in half of the Cr–Cr pairs at 6.64 Å and none at 6.95 Å", "energy_meV_per_magnetic_atom": -4.1}, {"order": "spins opposed in half of the Cr–Cr pairs at 6.64 Å and all at 6.95 Å", "energy_meV_per_magnetic_atom": -3.9}, {"order": "parallel spins", "energy_meV_per_magnetic_atom": 0}]}, "structure": {"cell": {"a": 9.039, "b": 9.729, "c": 6.946, "beta": 99.29}, "sites": [["Cs", "2a", 0, 0, 0], ["Cr", "2b", 0, 0.5807, 0.5], ["P", "4c", 0.2013, 0.2395, 0.5767], ["Se", "2b", 0, 0.0944, 0.5], ["Se", "4c", 0.1472, 0.6118, 0.2197], ["Se", "4c", 0.1824, 0.7581, 0.6749], ["S", "4c", 0.1452, 0.4115, 0.7099]], "relaxed_in": "r²SCAN+rVV10", "starting_structure": "a calculated one from the Open Quantum Materials Database"}, "ground_state": {"method": "r²SCAN+rVV10", "program": "dft", "energy_above_hull_meV_per_atom": 0}, "notes_on_the_results": {"notes": ["By their coarse meshes of k-points, the list's energies can be several meV off.", "Spins are opposed in all of the Cr–Cr pairs at 6.64 Å and in none at 6.95 Å. The spins form alternating (010) layers, 4.9 Å apart. With its spins parallel, the net moment is 3.00 μB per formula unit, which counts the spin outside the spheres too.", "This is the lowest state found from seven collinear starts. The list's distances and energies, per Cr, are from rougher runs with fewer k-points, on the structure relaxed from parallel spins. With the full k-points, and relaxed only where that promised a gain, this state lies 6.2 meV per Cr below parallel spins. Relaxing this order promised next to no gain, so its structure is the one to which the parallel start relaxed. The list leaves out further states, from +0.2 up."]}}